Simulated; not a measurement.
{"step": "SiF2N(CH3)2* → SiFN(CH3)2* + F*", "face": "NiSi(111)", "about": "Part of a network of reactions for the thermal atomic layer deposition of NiSi on itself. The slab was cut from the crystal at rev-vdW-DF2's lattice (a = 5.156, b = 3.364, c = 5.600 Å), and is 8.2 Å thick, with its lowest 57% of atoms held and Ni and Si outermost. In rev-vdW-DF2 it had the lowest surface energy, by only 1 to 3%, of 39 endings of 9 low-index faces that aren't polar, each in its smallest cell, at chemical potentials midway between those of the film's equilibria with its two neighbouring solids. In rev-vdW-DF2's tests of this slab with Cl, CO and an adatom, a finer k-mesh than the energies' moved an energy of adsorption by up to 0.01 eV (0.8%), a wider cell (where the site was the same) by 0.009 eV (0.7%), and more held layers by 0.03 eV (2.3%), where the percentages are of those energies' mean size.", "method": "Plane-wave PAW DFT in our DFT code. rev-vdW-DF2 made the structures and vibrations, from starts that learned potentials proposed, and r²SCAN+rVV10, optB88-vdW and RPBE are single points on those structures. optB88-vdW is close kin to rev-vdW-DF2, so their agreement shows little, and RPBE has no dispersion, so it binds large fragments too weakly. A star marks what is adsorbed. Each fragment is alone in its cell on a clean face, where a film that grows is crowded and rough. Energies are electronic, with no zero-point energy unless they say so. The slab is Ni42Si48, with its lowest 51 atoms held, in a cell of 1.16 nm² by 27.5 Å, with a dipole correction. Its k-mesh is 2×2 shifted for structures and 3×3 shifted for energies, which are extrapolated from a Gaussian smearing of 0.2 eV. Each energy had a search for lower electronic states. rev-vdW-DF2's also tested for a magnet, and the other methods have spin only where it found one. Wavenumbers are with the slab held still, so by the reduced mass the stretch of a bond to one of its atoms is too low, by up to about half where that atom is much the lighter. Reactants and products are each at their lowest found, and apart, from runs that aren't among those timed here. Atoms count as bonded within 1.22 times the sum of their covalent radii plus 0.1 Å, and hollows of different stacking aren't told apart.", "search": "The learned potential PET-MAD began 18 scans and 40 guesses with the bonds half made, and refined the lowest, which it also tried at 24 other places. Another learned potential climbed from 32 copies of the lowest tops. A second search began from a low pose of SiF2N(CH3)2* that DFT had relaxed, and DFT also tried pulling that apart. DFT tried 4 of the lowest paths, and a lower one may exist. Moves between sites and conformers are taken to be faster than the step. One calculator jumped between all these structures, which is the likely cause of any warning on its trajectory's energy.", "known_errors": ["Against 15 barriers of small molecules on Ru, Rh, Ir and NiAl, derived from measurements (three are those of functionals that match molecular beams, one of them RPBE), the mean absolute error was 0.41 eV (46% of the mean size) in rev-vdW-DF2, 0.50 (55%) in r²SCAN+rVV10, 0.35 (39%) in optB88-vdW and 0.16 (18%) in RPBE. On average rev-vdW-DF2 put the 7 from the gas 0.56 eV (77%) too low, the 5 splittings on the surface 0.29 eV (31%) too low and the 3 recombinations 0.28 eV (22%) too high. In rev-vdW-DF2, 29 differences between them of over 0.2 eV (0.87 on average) were 58% off, and 86% had the right sign. So rev-vdW-DF2 missed our pass mark (0.2 eV and 25%, with differences under 50% off and 85% right in sign). RPBE met it. Trends between faces are barely tested. No measured case had a halogen, a precursor or a large ligand, or was on Mo or a silicide.", "A random 162 steps were searched again on PET-MAD alone, about three times as hard and from another seed. In rev-vdW-DF2 its top was over 0.1 eV lower (about 14% of a typical barrier) in 24, and that much higher in 11. Only 10 of the lower ones were converged saddles that lead to the products, and those were at most 0.5 eV lower.", "As a test of the program alone, VASP made r²SCAN+rVV10 single points on the same structures for 1099 steps of smaller fragments without spin. Its barriers differed from our DFT code's by a mean 0.004 eV (0.6% of their mean size), and by at most 0.03."], "outcome": "On the lowest proposed path DFT found no saddle, and its start relaxed straight to the products. The top is no stationary point: DFT relaxed it with its reacting coordinates held where PET-MAD's path was highest, and with springs on any other bond within the adsorbate that was about to part.", "top_above_the_reactants_eV": {"r²SCAN+rVV10": 0.88, "optB88-vdW": 0.79, "RPBE": 0.54}, "reaction_energy_eV": {"rev-vdW-DF2": -0.2, "r²SCAN+rVV10": -0.35, "optB88-vdW": -0.12, "RPBE": -0.12, "range": "0.23 eV, 116% of their mean size (0.23 eV without RPBE)", "signs": "agree"}, "rates": {"about": "By transition-state theory, at kT/h over the highest in free energy of the top and the two sides, with no tunnelling, diffusion or count of equivalent paths. Where two fragments meet, a constant is per site, and is to be multiplied by both coverages. The adsorbate's atoms vibrate harmonically on a rigid slab, with imaginary modes and those under 50 cm⁻¹ raised to that, which understates the entropy of what is loosely bound.", "°C": [200, 300, 400], "forward": {"rev-vdW-DF2_zero_point_change_to_the_top_eV": -0.05, "rev-vdW-DF2_prefactor_over_the_top_at_300_°C_per_s": "2.8e+13", "log10_rate_constant_per_s": {"rev-vdW-DF2": [5.4, 6.8, 7.9], "r²SCAN+rVV10": [4.5, 6.1, 7.3], "optB88-vdW": [5.5, 7.0, 8.0], "RPBE": [8.1, 9.1, 9.8], "range": [3.6, 3.0, 2.5], "range_without_RPBE": [1.0, 0.9, 0.7]}}, "backward": {"rev-vdW-DF2_zero_point_change_to_the_top_eV": -0.02, "rev-vdW-DF2_prefactor_over_the_top_at_300_°C_per_s": "4.7e+13", "log10_rate_constant_per_s": {"rev-vdW-DF2": [3.2, 5.0, 6.3], "r²SCAN+rVV10": [0.7, 3.0, 4.6], "optB88-vdW": [4.1, 5.8, 7.0], "RPBE": [6.8, 8.0, 8.9], "range": [6.1, 5.0, 4.3], "range_without_RPBE": [3.4, 2.8, 2.4]}}}, "in_rev-vdW-DF2": {"apart": {"SiF2N(CH3)2*": "N to 1 Si; Si to 1 Ni and 1 Si", "SiFN(CH3)2*": "N to 1 Si; Si to 1 Ni and 2 Si", "F*": "F to 1 Si"}, "along_the_path": {"top": {"eV_against_the_top_on_the_structures_mesh": 0.0, "parting_Si10–F12_Å": 2.06, "bonded": "Si to 1 Ni and 1 Si; F to 1 Si"}, "after": {"eV_against_the_top_on_the_structures_mesh": -0.08, "parting_Si10–F12_Å": 2.79, "bonded": "Si to 1 Ni; F to 1 Si"}}, "at_the_top": {"bonds_to_the_slab_Å": {"Si10–Ni(s)": [2.19], "Si10–Si(s)": [2.82], "F12–Si(s)": [1.75]}, "own_bonds_Å": {"C1–N5": 1.46, "N5–C6": 1.46, "N5–Si10": 1.7, "Si10–F11": 1.61, "Si10–F12": 2.06}, "bader_charge_e": -0.37, "bader_charges_e": {"C1": 0.34, "N5": -1.47, "C6": 0.34, "Si10": 2.09, "F11": -0.86, "F12": -0.89}, "work_function_eV": {"clean": 4.92, "with_it": 4.37}, "d_band_centre_of_the_bonded_atoms_when_clean_eV": -2.02, "largest_move_of_a_slab_atom_Å": 0.13, "wavenumbers_cm-1": "37 49 65 99 112 122 144 171 203 218 243 256 297 354 417 479 687 828 982 1051 1081 1128 1155 1282 1392 1418 1420 1441 1447 1470 2896 2911 2945 2955 2995 3052", "structure_Å": "C1 0.00 0.00 2.85; H2 0.42 1.01 2.98; H3 0.16 -0.31 1.81; H4 0.56 -0.69 3.51; N5 -1.42 -0.03 3.19; C6 -1.69 0.28 4.59; H7 -1.30 1.28 4.84; H8 -2.76 0.25 4.80; H9 -1.18 -0.45 5.24; Si10 -2.64 -0.23 2.03; F11 -3.96 -0.55 2.90; F12 -3.35 1.68 1.70; Ni(s) -2.42 -0.62 -0.12; Si(s) -3.02 1.66 -0.03"}}, "notes": ["Another path has a saddle in rev-vdW-DF2, at +0.38 eV from this top."], "notes_on_the_results": {"doubts": ["SiFN(CH3)2* moves an atom of the slab by 0.8 Å, so it doesn't simply lie on the face as that was cut."]}, "run_times": ["a search for a fragment's poses with the learned potential PET-MAD (102 atoms): 865 s on 16 vCPUs (AMD EPYC).", "a search for a step's saddles with the learned potential PET-MAD, 2 runs (102 atoms): 946 to 1,974 s each on 16 vCPUs (AMD EPYC, Intel Xeon).", "rev-vdW-DF2 search for a saddle and its ends in our DFT code, with the learned potential PET-MAD choosing the steps, 4 runs (102 atoms): 428 to 2,769 s each on 16 vCPUs (AMD EPYC).", "rev-vdW-DF2 relaxation of a slab in our DFT code (90 atoms): 40 s on 16 vCPUs (AMD EPYC).", "rev-vdW-DF2 single point on a slab in our DFT code, with a search for lower electronic states, 3 runs (90 to 102 atoms): 25 to 306 s each on 16 vCPUs (AMD EPYC).", "r²SCAN+rVV10 single point on a slab in our DFT code, with a search for lower electronic states, 2 runs (90 to 102 atoms): 171 to 207 s each on 16 vCPUs (AMD EPYC).", "optB88-vdW single point on a slab in our DFT code, with a search for lower electronic states, 2 runs (90 to 102 atoms): 38 to 73 s each on 16 vCPUs (AMD EPYC).", "RPBE single point on a slab in our DFT code, with a search for lower electronic states, 2 runs (90 to 102 atoms): 40 to 42 s each on 16 vCPUs (AMD EPYC).", "searches for saddles and their ends with a learned potential, and not DFT (102 atoms): 29 s on one shared H100.", "rev-vdW-DF2 force constants of an adsorbate by finite differences in our DFT code, 2 runs (102 atoms): 652 to 741 s each on 16 vCPUs (AMD EPYC)."]}